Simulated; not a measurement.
{"formula": "Bi2Ga4O9", "space_group": "Pbam", "property": "relaxed structure and ground state", "method": {"name": "SCAN", "program": "VASP 6.6.1", "in_general": "The crystal is relaxed with density functional theory in VASP, a plane-wave PAW code, using SCAN, a meta-GGA functional, with spin. DFT starts from a learned potential's guess (PET-MAD or PET-OMat) where that lies near the starting structure, and from the starting structure too where the guess goes far. A few collinear magnetic orders are tried wherever a moment survives, and the relaxation keeps the starting symmetry unless such an order lowers it. All this is at 0 K, for perfectly ordered crystals, without zero-point energy, spin–orbit coupling, a Hubbard U or long-range dispersion forces. VASP gives the energies, forces and stresses, and our own optimiser moves the atoms and the cell, with the stress corrected for the finite cutoff.", "caveats": ["Spin–orbit coupling, which is left out, may narrow this gap. In our tests on 266 insulators with bismuth, pooled over methods from PBE and r²SCAN to hybrids and G₀W₀, it took 0.45 eV off the gap in the median, and up to 1.7."]}, "values": {"volume_Å3_per_atom": 13.01, "density_g_per_cm3": 7.16, "formation_energy_eV_per_atom": -1.755, "band_gap_eV": 3.21, "least_direct_gap_eV": 3.23, "magnetic_order": "none"}, "structure": {"cell": {"a": 7.951, "b": 8.311, "c": 5.905}, "sites": [["Bi", "4g", 0.1734, 0.3295, 0], ["Ga", "4e", 0, 0, 0.2581], ["Ga", "4h", 0.1495, 0.6633, 0.5], ["O", "2d", 0, 0.5, 0.5], ["O", "4g", 0.148, 0.068, 0], ["O", "4h", 0.1316, 0.0932, 0.5], ["O", "8i", 0.1297, 0.7926, 0.2427]], "relaxed_in": "SCAN", "starting_structure": "a measured one from the Crystallography Open Database", "before_relaxation": {"space_group": "Pbam", "cell": {"a": 7.93, "b": 8.305, "c": 5.898}, "sites": [["Bi", "4g", 0.1744, 0.3284, 0], ["Ga", "4e", 0, 0, 0.2588], ["Ga", "4h", 0.1482, 0.6622, 0.5], ["O", "2d", 0, 0.5, 0.5], ["O", "4g", 0.1471, 0.0722, 0], ["O", "4h", 0.1341, 0.0935, 0.5], ["O", "8i", 0.1305, 0.7922, 0.2432]]}}, "measured": ["Measured at 300 K: a = 7.930 Å, b = 8.305 Å and c = 5.898 Å (Liu et al., Inorganic Chemistry, 2015; COD 4342602). The relaxed volume is 0.5% larger. In the measured cell, the relaxed fractional coordinates put every atom within 0.04 Å of its measured place."], "notes_on_the_results": {"notes": ["Relaxed Bi₂Ga₄O₉: space group Pbam, 30 atoms in the primitive cell, 13.01 Å³ per atom, 7.16 g/cm³", "Neighbours: Bi has 6 O (4 at 2.14 to 2.44 and 2 at 2.98 Å) [4 more O at 3.55 to 3.56 Å]. Ga1 has 6 O (2 at 1.93 and 4 at 2.01 Å) [GaO₆ octahedron, angles 81 to 98°]. Ga2 has 4 O (1 at 1.80, 1 at 1.84 and 2 at 1.87 Å) [GaO₄ tetrahedron, angles 105 to 113°]. O1 has 2 Ga at 1.80 Å (180° apart). O2 has 2 Ga at 2.01 Å and 2 Bi at 2.18 and 2.44 Å. O3 has 3 Ga (1 at 1.84 and 2 at 1.93 Å). O4 has 2 Ga at 1.87 and 2.01 Å and 2 Bi at 2.14 and 2.98 Å. The shortest Ga–Ga distance is 2.86 Å, Bi–Ga 3.33 Å and Bi–Bi 3.95 Å.", "Formation energy: −1.755 eV per atom, from rhombohedral Bi (space group R-3m), α-Ga (space group Cmce) and O₂ molecules.", "Magnetism: no moments survive from a start with parallel spins.", "Band gap (SCAN): 3.21 eV, indirect, from a point near k = (0, 0.22, 0) to the zone-boundary point k = (0, 0, 0.5). The least direct gap is 3.23 eV, at the zone-boundary point k = (0, 0, 0.5). Spin–orbit coupling, which is left out, may narrow this gap. In our tests on 266 insulators with bismuth, pooled over methods from PBE and r²SCAN to hybrids and G₀W₀, it took 0.45 eV off the gap in the median, and up to 1.7. Here k is in the reciprocal axes of the conventional cell."]}, "run_times": {"this_calculation": ["VASP, SCAN single point, 2 runs (30 atoms): 28 min (48 k-points) and 2.6 h (3×3×3 k-mesh, spin-polarised, light settings) on 16 vCPUs (Intel Xeon).", "The learned potential PET-OMat, finite-difference Hessian to precondition DFT's relaxation (30 atoms): 12 s on 4 vCPUs (AMD EPYC).", "VASP, SCAN relaxation (30 atoms, 3×3×3 k-mesh, 3 steps): 1.8 h on 16 vCPUs (Intel Xeon).", "VASP, SCAN single point with band energies (30 atoms, 24 k-points, bands at 87 k-points): 25 min on 16 vCPUs (AMD EPYC).", "Together these used 86 vCPU-hours."]}}